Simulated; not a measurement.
{"formula": "LiN3", "space_group": "C2/m", "property": "electronic permittivity and Born charges", "method": {"name": "HSE06 perturbation theory, with the ions held, on the structure from r²SCAN", "program": "dft", "known_error": "In our tests of HSE06 on 19 crystals without moments, the electronic permittivity was typically 2% from the measured one, and at worst 35% too low."}, "notes": ["The indices and the reflectance, at normal incidence, hold well below the gap and above the vibrations, and the polarisability is by Clausius and Mossotti's relation. A single permittivity is a mean over directions, and the single index and the reflectance follow from the mean electronic permittivity. The principal indices are listed lowest first, and the birefringence is their spread.", "Tensors have x along a and y in the plane of a and b, and a Born tensor is that of the atom at its site's listed position, with a row for each direction of the field. An element's sites are numbered in the structure's order.", "The structure's stability wasn't tested in HSE06.", "The remaining notes are on the crystal's structure and ground state.", "r²SCAN makes azides too stable beside N₂. So an azide can seem stable though the real one would release energy by giving off N₂.", "The gap in r²SCAN is typically 20 to 30% too narrow, by our tests."], "values": {"electronic_permittivity": 2.76, "refractive_index": 1.66, "principal_refractive_indices": [1.455, 1.477, 1.996], "birefringence": 0.541, "reflectance_below_the_gap": 0.062, "electronic_polarisability_Å3_per_formula_unit": 3.78, "electronic_permittivity_tensor": [[2.3, 0, 0.45], [0, 2.12, 0], [0.45, 0, 3.86]], "born_charges_e": [{"site": "Li", "mean": 1.34, "tensor": [[1.1, 0, 0.24], [0, 1.09, 0], [0.01, 0, 1.83]]}, {"site": "N1", "mean": 1.19, "tensor": [[0.42, 0, 0.81], [0, 0.09, 0], [1.02, 0, 3.08]]}, {"site": "N2", "mean": -1.27, "tensor": [[-0.76, 0, -0.52], [0, -0.59, 0], [-0.51, 0, -2.45]]}]}, "structure": {"cell": {"a": 5.541, "b": 3.296, "c": 4.849, "beta": 105.03}, "sites": [["Li", "2a", 0, 0, 0], ["N", "2d", 0, 0.5, 0.5], ["N", "4i", 0.3849, 0, 0.2605]], "relaxed_in": "r²SCAN", "starting_structure": "a calculated one from the Materials Project"}, "ground_state": {"method": "r²SCAN", "program": "dft", "energy_above_hull_meV_per_atom": 52, "magnetic_order": "none"}, "run_times": {"this_property": ["HSE06 single point (4 atoms, 63 k-points): 5 s on 16 vCPUs (AMD EPYC).", "HSE06 DFPT permittivity and Born charges with their ground state (4 atoms, 63 k-points, further k-points of its own for the field's response): 11 s on 16 vCPUs (AMD EPYC).", "Together these used 4.3 vCPU-minutes."]}}